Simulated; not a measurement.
{"formula": "KAcSeS", "space_group": "R3m", "property": "orbital make-up of the electronic states", "method": {"name": "r²SCAN+rVV10, with Löwdin's projections of the states", "program": "our DFT code", "known_error": "In our tests on 61 crystals, our DFT code and VASP agreed within 0.05 eV on a centre and 1 point on a share nine times in ten, but another choice of orbitals often changes a share by 10 to 60% of itself, and typically moves a centre by 0.1 eV, or by 0.3 for an early metal's d and 0.7 for a metal's p."}, "notes": ["Our DFT code projects the states on free atoms' orbitals, made orthogonal by Löwdin's method, and our own script averages over energy, so counts and shares are approximate.", "A shell's centre is the mean energy of the middle 80% of its filled states, over all its element's atoms, and its marks are the means around their 10% and 90% points. Its count includes its share of the bonds, so a formally empty shell has one too.", "Energies are from the valence-band top, and states are counted down to −12 eV, or −17 for K 3p, Ac 6d, Se 4p and S 3p. A shell may have gaps between its marks, so its centre is a mean and needn't be a level. Weight in a distant band can pull a mark far out, and the centre too.", "The shares of the highest filled and the lowest empty state are means over any states that are degenerate with them. Those within 0.3 eV can differ, since a flatter band nearby can outweigh that state.", "The rest of the states lies in shells that aren't named, such as most elements' outer s, or in no orbital, as between the atoms. Most metals' empty p shells aren't projected on, so their neighbours' counts and shares take in part of that weight.", "The d shell of Ac is wide enough to take in part of the neighbours' states, so its weight in the filled states can be too high.", "The f shell of Ac is empty in the free atom, so its count is mixed in from other states, and its weight in the filled states depends much on the projection.", "These states are calculated without spin–orbit coupling, which would split Se 4p.", "The remaining notes are on the crystal's structure and ground state.", "The gap in r²SCAN+rVV10 is typically 20 to 30% too narrow, by our tests.", "With spin–orbit coupling a gap in r²SCAN+rVV10 is usually too narrow, so it needn't be nearer the real one than the gap without."], "values": {"filled_shells": {"K 3p": {"electrons_per_atom": 6.0, "centre_eV": -12.56, "lower_mark_eV": -12.6, "upper_mark_eV": -12.5}, "Ac 6d": {"electrons_per_atom": 1.8, "centre_eV": null, "lower_mark_eV": null, "upper_mark_eV": -0.6}, "Ac 5f": {"electrons_per_atom": 0.5, "centre_eV": -1.6, "lower_mark_eV": -9.8, "upper_mark_eV": -0.2}, "Se 4p": {"electrons_per_atom": 4.8, "centre_eV": -0.71, "lower_mark_eV": -1.7, "upper_mark_eV": -0.2}, "S 3p": {"electrons_per_atom": 4.8, "centre_eV": -1.11, "lower_mark_eV": -1.9, "upper_mark_eV": -0.3}}, "shares_within_0.3_eV_of_the_valence_band_top_percent": {"Se 4p": 59, "S 3p": 29, "Ac 5f": 6, "Ac 6d": 3, "the rest": 3}, "shares_within_0.3_eV_of_the_conduction_band_bottom_percent": {"Ac 6d": 74, "S 3p": 5, "Se 4p": 3, "Ac 5f": 2, "the rest": 16}, "shares_of_the_highest_filled_state_percent": {"Se 4p": 61, "S 3p": 26, "Ac 5f": 10, "Ac 6d": 1, "the rest": 2}, "shares_of_the_lowest_empty_state_percent": {"Ac 6d": 77, "S 3p": 5, "Se 4p": 3, "the rest": 16}}, "structure": {"cell": {"a": 4.48, "c": 22.297}, "sites": [["K", "3a", 0, 0, 0], ["Ac", "3a", 0, 0, 0.4951], ["Se", "3a", 0, 0, 0.2397], ["S", "3a", 0, 0, 0.7595]], "relaxed_in": "r²SCAN+rVV10", "starting_structure": "a calculated one from the Alexandria database"}, "ground_state": {"method": "r²SCAN+rVV10", "program": "our DFT code", "energy_above_hull_meV_per_atom": 3, "magnetic_order": "none"}, "notes_on_the_results": {"notes": ["Part of Ac 6d lies far down, among the s bands, which pull its lower mark down to −11.0 eV, and can pull its centre too, which comes out at −2.66 eV, so neither is given as a value.", "The highest energy at which K 3p holds most of the states is −12.45 eV, and the next band begins 1.20 eV above that."]}, "run_times": {"this_property": ["Our DFT code, r²SCAN+rVV10 single point with density of states (4 atoms, 7×7×7 k-mesh, 15×15×15 k-mesh for the density of states): 13 s on 16 vCPUs (AMD EPYC)."]}}